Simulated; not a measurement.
{"material": "TaV₂ on GaN(0001)", "family": "contacts to nitride semiconductors", "design": {"semiconductor": "GaN", "face": "(0001)", "contact": "TaV2"}, "name": "TaV₂ on GaN(0001)", "semiconductor": "GaN", "semiconductor_face": "(0001)", "contact": "TaV2", "contact_structure": "relaxed from COD 1527465", "contact_space_group": "Fd-3m", "spin": "none, so any magnetic order is left out", "terminating_element": null, "segregated_element": null, "method": "Periodic cells of alternating semiconductor and contact, each with two interfaces and its own orientation of the contact, which takes the strain. The learned potential PET-MAD chose each cell's endings and arrangement. Our DFT code then relaxed all but the semiconductor's middle in r²SCAN (PAW, 480 eV). A barrier joins r²SCAN's Fermi level to the bulk's HSE06 band edges through the electrostatic potential in that middle, with spin–orbit coupling in the valence edge. It is the named face's, and the interface energy is the mean of that face's and the opposite one's. The interface energy is against the bulk semiconductor and the strained contact, whose strain energy is the learned potential's, at the chemical potentials given, which are in the middle of any range that is left free, and against the pure element for any added atoms. That with no reservoir has each cell at the potentials that favour it least, of those that the two crystals allow. A relaxation has settled once its forces are under 0.12 eV/Å and the next step promises under 0.03 eV, or once they are under 0.35 eV/Å and two steps have gained under 0.03 eV.", "check_against_measurements": {"summary": "This method failed its comparison with measurements on such contacts. Against published electron barriers of 13 contacts on GaN and AlN, it was 1.16 eV off (root mean square), though studies of n-type and p-type layers differ by more than that among themselves. Within one study, the difference between two contacts was 1.00 eV off, which is worse than the 0.42 eV of predicting none. AlGaN₂, BN, most compounds and interface energies are unchecked. That comparison came before the search was made to favour stoichiometric faces, and a rerun of most of its cases was still worse than predicting none. The calculated gaps of GaN and AlN are 3.15 and 5.61 eV, against a measured 3.43 (Liu et al., MRS Proceedings) and 6.02 (Physical Review B 82, 075208, 2010). So these values are this method's, and aren't known to be a real contact's.", "properties": {}}, "notes": ["on this polar face the barrier is rough, as the potential's slope in the semiconductor's middle is followed in a straight line to the face", "every interface is clean and at 0 K; the search lets the outer 3 to 4 Å of each crystal mix, which for a reactive metal can take up most or all of the contact, as that may be only 11 Å thick", "the search is short and can miss the lowest arrangement, and the barriers have no image lowering or band bending", "the k-mesh is shifted to leave out the zone's centre, so states at a band's very edge aren't sampled; a negative barrier means that the Fermi level lies in the band, and its size is rough", "VASP supplied the band edges' small steps from the k-mesh to the true extrema, and the spin–orbit shift", "in choosing the cells, any more or less N than a stoichiometric face has was priced at whichever end of the semiconductor's range of chemical potentials favours it least", "the search could add or remove outer atoms, so the element that meets the contact needn't be the one that usually ends this face"], "caution": "Some of these results are doubtful; see the notes after them.", "electron_barrier_eV": 0.05, "hole_barrier_eV": 3.1, "hse06_band_gap_eV": 3.15, "interface_energy_J_per_m2": -0.18, "interface_energy_with_no_reservoir_J_per_m2": 0.67, "values_are": "means over the cells", "cells_without_a_result": 0, "barrier_standard_error_eV": 0.27, "barrier_standard_error_is": "from the 0.27 eV by which such a contact's cells usually scatter", "chemical_potentials_against_the_elements_eV": {"Ga": -0.65, "N": -0.65, "Ta": -0.18, "V": -0.09}, "cells": [{"contact_face": "(111)", "contact_strains_percent": [-3.0, -3.0], "area_angstrom2": 61.6, "formula": "Ga63N72Ta18V43", "electron_barrier_eV": 0.05, "hole_barrier_eV": 3.1, "interface_energy_J_per_m2": -0.18, "rough_electron_barrier_at_the_opposite_face_eV": 0.8, "k_mesh": [4, 4, 1], "largest_force_eV_per_angstrom": 0.163, "relaxation_settled": true, "thickest_mixed_layer_angstrom": 1.7, "contact_atoms": 61, "contact_atoms_over_3.6_angstrom_from_the_semiconductors": 28, "structure_from_the_learned_potential": {"lattice_angstrom": [[-1.594, 8.284, 0.0], [-6.377, -5.523, 0.0], [2.391, -1.615, 38.721]], "species": ["Ta", "Ta", "Ta", "V", "V", "V", "Ta", "Ta", "Ta", "N", "N", "V", "V", "V", "V", "V", "V", "V", "N", "N", "N", "N", "N", "N", "N", "Ga", "Ga", "Ga", "Ga", "Ga", "Ga", "Ga", "N", "N", "N", "N", "N", "N", "N", "Ga", "Ga", "Ga", "Ga", "Ga", "Ga", "Ga", "N", "N", "N", "N", "N", "N", "N", "Ga", "Ga", "Ga", "Ga", "Ga", "Ga", "Ga", "N", "N", "N", "N", "N", "N", "N", "Ga", "Ga", "Ga", "Ga", "Ga", "Ga", "Ga", "N", "N", "N", "N", "N", "N", "N", "Ga", "Ga", "Ga", "Ga", "Ga", "Ga", "Ga", "N", "N", "N", "N", "N", "N", "N", "Ga", "Ga", "Ga", "Ga", "Ga", "Ga", "Ga", "N", "N", "N", "N", "N", "N", "N", "Ga", "Ga", "Ga", "Ga", "Ga", "Ga", "Ga", "N", "N", "N", "N", "N", "Ga", "N", "Ga", "N", "Ga", "Ga", "Ga", "Ga", "Ga", "N", "N", "N", "Ga", "N", "N", "N", "Ga", "N", "Ga", "Ga", "Ga", "Ga", "Ga", "N", "V", "N", "N", "N", "N", "N", "V", "V", "V", "V", "V", "V", "V", "V", "N", "Ta", "Ta", "Ta", "V", "V", "V", "Ta", "Ta", "Ta", "V", "V", "V", "V", "V", "V", "V", "V", "V", "Ta", "Ta", "Ta", "V", "V", "V", "Ta", "Ta", "Ta", "V", "V", "V", "V", "V", "V", "V", "V", "V"], "cartesian_positions_angstrom": [[-1.778, 2.624, -15.455], [-3.324, -1.911, -15.291], [-6.579, 1.752, -15.171], [-4.039, 0.911, -14.613], [-2.111, 5.315, -14.616], [-5.474, -3.863, -14.556], [-4.316, 3.773, -14.427], [-5.933, -1.237, -14.408], [-1.354, -0.075, -14.289], [-2.568, 1.66, -13.6], [-1.708, 6.753, -13.318], [-1.2, 2.525, -12.75], [-3.5, 5.933, -12.606], [-3.477, -0.456, -12.601], [-6.448, 0.448, -12.555], [-4.451, -2.745, -12.554], [-5.235, 2.494, -12.477], [-7.514, 2.858, -12.402], [-1.56, 2.755, -10.809], [-3.201, -0.005, -10.716], [-3.19, 5.539, -10.721], [-6.388, 0.001, -10.671], [-4.787, -2.773, -10.666], [-4.76, 2.74, -10.632], [-6.368, -5.504, -10.563], [-3.147, 1.833, -10.101], [-1.61, 4.588, -10.106], [-4.759, 4.59, -10.049], [-4.797, -0.918, -10.042], [-1.612, -0.908, -10.031], [-6.38, -3.652, -10.006], [-6.361, 1.822, -9.955], [-1.6, 4.595, -8.148], [-3.168, 1.84, -8.142], [-4.776, 4.602, -8.114], [-4.783, -0.918, -8.111], [-1.597, -0.919, -8.102], [-6.377, -3.666, -8.086], [-6.371, 1.836, -8.048], [-3.182, 5.522, -7.461], [-4.759, 2.76, -7.455], [-3.189, 0.01, -7.458], [-4.771, -2.758, -7.449], [-0.005, 0.007, -7.443], [-1.6, 2.77, -7.452], [-6.386, -0.018, -7.448], [-4.778, -2.761, -5.512], [-6.379, -0.006, -5.511], [-3.19, 0.003, -5.517], [-4.775, 2.762, -5.514], [-0.002, 0.003, -5.507], [-1.596, 2.764, -5.514], [-3.185, 5.523, -5.52], [-6.375, -3.678, -4.861], [-1.595, 4.603, -4.858], [-4.781, -0.92, -4.86], [-6.374, 1.841, -4.866], [-1.595, -0.92, -4.862], [-3.186, 1.841, -4.859], [-4.778, 4.602, -4.862], [-6.377, -3.682, -2.917], [-1.594, 4.602, -2.917], [-4.783, -0.92, -2.917], [-6.377, 1.841, -2.917], [-1.594, -0.92, -2.917], [-3.188, 1.841, -2.917], [-4.783, 4.602, -2.917], [-4.783, -2.761, -2.277], [-6.377, 0.0, -2.277], [-3.188, 0.0, -2.277], [-4.783, 2.761, -2.277], [0.0, 0.0, -2.277], [-1.594, 2.761, -2.277], [-3.188, 5.522, -2.277], [-4.783, -2.761, -0.32], [-6.377, 0.0, -0.32], [-3.188, 0.0, -0.32], [-4.783, 2.761, -0.32], [0.0, 0.0, -0.32], [-1.594, 2.761, -0.32], [-3.188, 5.522, -0.32], [-6.377, -3.682, 0.32], [-1.594, 4.602, 0.32], [-4.783, -0.92, 0.32], [-6.377, 1.841, 0.32], [-1.594, -0.92, 0.32], [-3.188, 1.841, 0.32], [-4.783, 4.602, 0.32], [-6.377, -3.682, 2.277], [-1.594, 4.602, 2.277], [-4.783, -0.92, 2.277], [-6.377, 1.841, 2.277], [-1.594, -0.92, 2.277], [-3.188, 1.841, 2.277], [-4.783, 4.602, 2.277], [-4.783, -2.761, 2.917], [-6.377, 0.0, 2.917], [-3.188, 0.0, 2.917], [-4.783, 2.761, 2.917], [0.0, 0.0, 2.917], [-1.594, 2.761, 2.917], [-3.188, 5.522, 2.917], [-4.785, -2.764, 4.879], [-6.383, -0.003, 4.883], [-3.192, 0.008, 4.888], [-4.779, 2.759, 4.876], [0.004, 0.002, 4.883], [-1.595, 2.759, 4.886], [-3.189, 5.518, 4.889], [-6.379, -3.679, 5.5], [-1.594, 4.594, 5.508], [-4.787, -0.923, 5.49], [-6.368, 1.841, 5.489], [-1.594, -0.918, 5.488], [-3.19, 1.852, 5.512], [-4.79, 4.595, 5.493], [-4.795, -0.925, 7.459], [-6.355, 1.842, 7.454], [-1.593, -0.914, 7.459], [-4.803, 4.585, 7.462], [-6.375, -3.679, 7.479], [-1.577, 2.738, 8.124], [-1.596, 4.583, 7.5], [-3.205, 0.007, 8.038], [-3.194, 1.867, 7.505], [-3.217, 5.516, 8.031], [-1.568, 8.278, 8.048], [-6.378, 0.014, 8.066], [-4.8, 2.771, 8.137], [-4.78, -2.759, 8.085], [-3.231, 0.009, 9.997], [-7.92, 2.721, 9.994], [-3.238, 5.529, 9.985], [-3.236, 1.787, 10.666], [-6.401, 0.015, 10.04], [-4.745, -2.747, 10.058], [-4.82, 2.777, 10.199], [-1.601, -0.887, 10.504], [-1.57, 2.706, 10.203], [-1.643, 4.652, 10.538], [-4.817, -0.902, 10.658], [-6.439, 1.785, 10.819], [-4.766, 4.674, 10.784], [-6.192, -3.81, 10.8], [-1.546, -0.763, 12.386], [-1.392, 2.684, 12.446], [-1.94, 4.512, 12.488], [-4.848, -0.673, 12.602], [-4.796, 5.006, 12.86], [-6.807, 1.536, 12.948], [-2.981, 1.699, 12.833], [-5.163, -2.608, 13.208], [-0.328, 0.382, 13.366], [-5.906, 3.343, 13.402], [-3.066, -0.535, 13.427], [-2.601, 6.06, 13.432], [-4.751, 1.282, 13.429], [-6.649, -0.748, 13.474], [-3.512, 3.617, 13.452], [-6.75, -3.014, 14.176], [-2.178, 1.824, 15.028], [-3.369, -2.74, 15.099], [-6.905, 1.217, 15.189], [-5.718, -4.341, 15.453], [-4.304, -0.003, 15.555], [-2.488, 4.709, 15.603], [-6.31, -1.756, 16.07], [-1.511, -0.775, 16.089], [-4.689, 2.843, 16.083], [-0.713, 1.486, 17.653], [-3.874, 5.16, 17.699], [-5.499, 0.566, 17.675], [-4.684, -3.568, 17.637], [-1.505, 5.642, 17.694], [-3.118, 1.01, 17.664], [-7.091, 2.451, 17.686], [-2.298, 3.308, 17.643], [-3.893, -1.28, 17.66], [-4.689, 2.866, 19.239], [-6.286, -1.732, 19.226], [-1.512, -0.802, 19.237], [-2.045, 1.954, 19.754], [-3.631, -2.644, 19.752], [-6.814, 1.024, 19.772], [-5.754, -4.494, 20.267], [-2.561, 4.714, 20.292], [-4.165, 0.117, 20.32], [-3.371, 2.414, 21.889], [-4.942, -2.17, 21.863], [-1.807, 7.004, 21.844], [-0.956, 2.898, 21.839], [-2.57, -1.718, 21.87], [-5.747, 1.937, 21.923], [-1.801, 0.564, 21.872], [-4.93, 4.223, 21.845], [-6.545, -0.362, 21.889]]}, "structure_relaxed_in_r2scan": {"lattice_angstrom": [[-1.594, 8.284, 0.0], [-6.377, -5.523, 0.0], [2.638, -1.683, 38.731]], "species": ["Ta", "Ta", "Ta", "V", "V", "V", "Ta", "Ta", "Ta", "N", "N", "V", "V", "V", "V", "V", "V", "V", "N", "N", "N", "N", "N", "N", "N", "Ga", "Ga", "Ga", "Ga", "Ga", "Ga", "Ga", "N", "N", "N", "N", "N", "N", "N", "Ga", "Ga", "Ga", "Ga", "Ga", "Ga", "Ga", "N", "N", "N", "N", "N", "N", "N", "Ga", "Ga", "Ga", "Ga", "Ga", "Ga", "Ga", "N", "N", "N", "N", "N", "N", "N", "Ga", "Ga", "Ga", "Ga", "Ga", "Ga", "Ga", "N", "N", "N", "N", "N", "N", "N", "Ga", "Ga", "Ga", "Ga", "Ga", "Ga", "Ga", "N", "N", "N", "N", "N", "N", "N", "Ga", "Ga", "Ga", "Ga", "Ga", "Ga", "Ga", "N", "N", "N", "N", "N", "N", "N", "Ga", "Ga", "Ga", "Ga", "Ga", "Ga", "Ga", "N", "N", "N", "N", "N", "Ga", "N", "Ga", "N", "Ga", "Ga", "Ga", "Ga", "Ga", "N", "N", "N", "Ga", "N", "N", "N", "Ga", "N", "Ga", "Ga", "Ga", "Ga", "Ga", "N", "V", "N", "N", "N", "N", "N", "V", "V", "V", "V", "V", "V", "V", "V", "N", "Ta", "Ta", "Ta", "V", "V", "V", "Ta", "Ta", "Ta", "V", "V", "V", "V", "V", "V", "V", "V", "V", "Ta", "Ta", "Ta", "V", "V", "V", "Ta", "Ta", "Ta", "V", "V", "V", "V", "V", "V", "V", "V", "V"], "cartesian_positions_angstrom": [[-2.02, 2.706, -15.381], [-3.498, -1.861, -15.252], [-6.717, 1.816, -15.19], [-4.179, 0.893, -14.709], [-2.321, 5.429, -14.582], [-5.736, -3.717, -14.551], [-4.676, 3.817, -14.283], [-6.103, -1.142, -14.362], [-1.475, 0.017, -14.237], [-2.853, 1.691, -13.5], [-1.725, 6.915, -13.362], [-1.309, 2.516, -12.763], [-3.616, 5.995, -12.639], [-3.536, -0.38, -12.577], [-6.54, 0.498, -12.524], [-4.552, -2.624, -12.568], [-4.837, 2.084, -12.451], [-7.245, 2.931, -12.516], [-1.57, 2.738, -10.766], [-3.206, -0.004, -10.676], [-3.193, 5.552, -10.747], [-6.41, -0.001, -10.627], [-4.785, -2.788, -10.657], [-4.75, 2.722, -10.614], [-6.332, -5.482, -10.657], [-3.131, 1.826, -10.044], [-1.629, 4.576, -10.125], [-4.753, 4.584, -10.089], [-4.813, -0.928, -10.045], [-1.572, -0.893, -10.08], [-6.383, -3.664, -10.027], [-6.37, 1.833, -9.976], [-1.606, 4.594, -8.131], [-3.171, 1.837, -8.088], [-4.778, 4.601, -8.113], [-4.787, -0.922, -8.089], [-1.586, -0.914, -8.112], [-6.381, -3.674, -8.078], [-6.376, 1.842, -8.041], [-3.186, 5.524, -7.481], [-4.768, 2.765, -7.461], [-3.186, -0.006, -7.467], [-4.772, -2.765, -7.465], [-0.005, 0.006, -7.449], [-1.594, 2.773, -7.451], [-6.391, -0.014, -7.463], [-4.778, -2.763, -5.507], [-6.381, -0.004, -5.506], [-3.189, -0.001, -5.509], [-4.778, 2.762, -5.504], [-0.005, 0.003, -5.497], [-1.595, 2.764, -5.499], [-3.186, 5.524, -5.518], [-6.375, -3.678, -4.871], [-1.597, 4.604, -4.87], [-4.784, -0.922, -4.875], [-6.376, 1.841, -4.877], [-1.597, -0.922, -4.872], [-3.188, 1.839, -4.872], [-4.779, 4.603, -4.873], [-6.377, -3.682, -2.917], [-1.594, 4.602, -2.917], [-4.783, -0.92, -2.917], [-6.377, 1.841, -2.917], [-1.594, -0.92, -2.917], [-3.188, 1.841, -2.917], [-4.783, 4.602, -2.917], [-4.783, -2.761, -2.277], [-6.377, 0.0, -2.277], [-3.188, 0.0, -2.277], [-4.783, 2.761, -2.277], [0.0, 0.0, -2.277], [-1.594, 2.761, -2.277], [-3.188, 5.522, -2.277], [-4.783, -2.761, -0.32], [-6.377, 0.0, -0.32], [-3.188, 0.0, -0.32], [-4.783, 2.761, -0.32], [0.0, 0.0, -0.32], [-1.594, 2.761, -0.32], [-3.188, 5.522, -0.32], [-6.377, -3.682, 0.32], [-1.594, 4.602, 0.32], [-4.783, -0.92, 0.32], [-6.377, 1.841, 0.32], [-1.594, -0.92, 0.32], [-3.188, 1.841, 0.32], [-4.783, 4.602, 0.32], [-6.377, -3.682, 2.277], [-1.594, 4.602, 2.277], [-4.783, -0.92, 2.277], [-6.377, 1.841, 2.277], [-1.594, -0.92, 2.277], [-3.188, 1.841, 2.277], [-4.783, 4.602, 2.277], [-4.783, -2.761, 2.917], [-6.377, 0.0, 2.917], [-3.188, 0.0, 2.917], [-4.783, 2.761, 2.917], [0.0, 0.0, 2.917], [-1.594, 2.761, 2.917], [-3.188, 5.522, 2.917], [-4.783, -2.764, 4.873], [-6.381, -0.002, 4.875], [-3.19, 0.009, 4.879], [-4.778, 2.76, 4.867], [0.006, 0.002, 4.874], [-1.595, 2.759, 4.877], [-3.188, 5.518, 4.88], [-6.379, -3.679, 5.51], [-1.593, 4.594, 5.515], [-4.784, -0.923, 5.5], [-6.366, 1.842, 5.499], [-1.592, -0.918, 5.493], [-3.19, 1.852, 5.521], [-4.788, 4.593, 5.505], [-4.787, -0.924, 7.452], [-6.351, 1.844, 7.449], [-1.591, -0.915, 7.444], [-4.798, 4.584, 7.46], [-6.377, -3.68, 7.47], [-1.58, 2.742, 8.141], [-1.593, 4.589, 7.484], [-3.196, 0.008, 8.058], [-3.192, 1.864, 7.493], [-3.212, 5.52, 8.05], [-1.567, 8.276, 8.069], [-6.372, 0.015, 8.08], [-4.795, 2.767, 8.165], [-4.78, -2.762, 8.103], [-3.215, 0.013, 9.997], [-7.922, 2.719, 9.994], [-3.228, 5.542, 9.987], [-3.225, 1.795, 10.704], [-6.388, 0.014, 10.03], [-4.749, -2.753, 10.05], [-4.819, 2.77, 10.185], [-1.597, -0.882, 10.55], [-1.591, 2.736, 10.15], [-1.631, 4.661, 10.553], [-4.805, -0.904, 10.661], [-6.438, 1.782, 10.846], [-4.764, 4.666, 10.782], [-6.214, -3.803, 10.809], [-1.55, -0.763, 12.421], [-1.342, 2.714, 12.483], [-1.897, 4.54, 12.486], [-4.803, -0.685, 12.575], [-4.84, 4.874, 12.778], [-6.748, 1.546, 12.878], [-2.956, 1.723, 12.816], [-5.103, -2.611, 13.226], [-0.336, 0.449, 13.395], [-5.881, 3.275, 13.462], [-3.07, -0.505, 13.482], [-2.542, 6.089, 13.441], [-4.676, 1.285, 13.471], [-6.591, -0.758, 13.468], [-3.471, 3.624, 13.434], [-6.714, -2.948, 14.179], [-2.132, 1.85, 15.067], [-3.33, -2.737, 15.065], [-6.859, 1.214, 15.165], [-5.688, -4.353, 15.457], [-4.22, 0.013, 15.591], [-2.443, 4.716, 15.583], [-6.247, -1.731, 16.084], [-1.462, -0.77, 16.077], [-4.648, 2.861, 16.077], [-0.662, 1.498, 17.663], [-3.809, 5.173, 17.69], [-5.452, 0.584, 17.692], [-4.637, -3.556, 17.649], [-1.448, 5.657, 17.697], [-3.074, 1.03, 17.686], [-7.052, 2.464, 17.684], [-2.252, 3.321, 17.669], [-3.827, -1.279, 17.671], [-4.646, 2.878, 19.27], [-6.231, -1.718, 19.252], [-1.455, -0.793, 19.26], [-1.983, 1.963, 19.782], [-3.584, -2.642, 19.766], [-6.768, 1.039, 19.802], [-5.714, -4.476, 20.308], [-2.506, 4.716, 20.318], [-4.117, 0.125, 20.343], [-3.321, 2.43, 21.93], [-4.886, -2.183, 21.889], [-1.748, 7.016, 21.88], [-0.894, 2.903, 21.913], [-2.501, -1.741, 21.886], [-5.703, 1.944, 21.924], [-1.754, 0.596, 21.897], [-4.898, 4.23, 21.872], [-6.487, -0.347, 21.944]]}}], "notes_on_the_results": {"notes": ["in cell 1 one or more of the contact's atoms have at least four N neighbours, as in their nitride, which the mixed layer's thickness can miss; the barrier is that of this reacted interface", "in cell 1 the two interfaces together hold much more N than the semiconductor's formula gives, as the search could add and remove atoms; a real contact with less N to draw on could have another barrier", "at electron barriers under 0.29 eV the Fermi level is inside r²SCAN's own conduction band, whose electrons may hold the barrier up", "in its cell the two crystals have mixed, so the interface isn't abrupt: the barrier there is that of the mixed layer found, and not of the contact's own crystal and face, and the interface energy includes the heat of that reaction, as far as this thin cell and short search let it go", "the search could add or remove atoms at the chemical potentials given, as if from a reservoir, and the interface energy includes what that gained; had the two crystals been their only source, with pure elements left over, the same cells would give 0.67 J/m², or less if those elements reacted in turn"]}, "run_times": ["structure search with the learned potential PET-MAD (196 atoms): 985 s on 16 vCPUs (AMD EPYC).", "r²SCAN relaxation in our DFT code (196 atoms): 982 s on 16 vCPUs (AMD EPYC).", "r²SCAN single point in our DFT code (196 atoms): 3,785 s on 16 vCPUs (Intel Xeon)."]}